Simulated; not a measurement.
{"formula": "K3GaS3", "space_group": "P2_1/c", "property": "relaxed structure and formation energy", "method": {"name": "r²SCAN+rVV10", "program": "dft", "known_error": "On compounds with a large volume per atom in our tests, it missed measured formation enthalpies by 0.06 eV per atom and volumes by 1.7% on average. Its competing phases and elements may have used any of our builds. Put on one zero, their energies agreed within 0.13 meV per atom in nine of ten, but about one magnetic run in fifty ended in another state."}, "notes": ["A learned potential took the relaxation's first steps, and DFT finished it. No distortion of lower symmetry was looked for, except any that an order of spins or orbitals brings, so the crystal may be unstable against one.", "The hull is built from a list of measured and predicted phases of these elements, in the same method. Most of those were relaxed by a learned potential and then loosely by DFT, which in a few left the potential's cell as it was.", "A label such as K1 counts that element's sites, in the structure's order.", "The formation energy is relative to bcc K, α-Ga and orthorhombic S₈.", "The gap in r²SCAN+rVV10 is typically 20 to 30% too narrow, by our tests."], "values": {"formation_energy_eV_per_atom": -1.332, "energy_above_hull_meV_per_atom": 0, "cohesive_energy_eV_per_atom": 3.48, "band_gap_eV": 3.42, "gap_is_direct": false, "least_direct_gap_eV": 3.52, "density_g_per_cm3": 2.48, "volume_Å3_per_atom": 27.07, "magnetic_order": "none", "dimensions_of_bonding": 3, "is_polar": false, "nearest_neighbours_Å": {"Ga–S": 2.24, "K–S": 3.09}, "neighbours": {"K1": "5 S at 3.09 to 3.42 Å [1 more S at 3.76 Å]", "K2": "6 S (5 at 3.10 to 3.46 and 1 at 3.92 Å), 1 Ga at 3.61 Å and 3 K (1 at 3.66, 1 at 3.67 and 1 at 3.78 Å)", "K3": "7 S at 3.17 to 3.75 Å, 1 Ga at 3.35 Å and 3 K (1 at 3.67, 1 at 3.78 and 1 at 3.87 Å) [1 more Ga at 3.85 Å]", "Ga": "4 S at 2.24 to 2.36 Å [GaS₄ tetrahedron, angles 94 to 115°]", "S1": "1 Ga at 2.26 Å and 7 K (6 at 3.09 to 3.46 and 1 at 3.92 Å)", "S2": "2 Ga at 2.32 and 2.36 Å (86° apart) and 4 K at 3.10 to 3.42 Å", "S3": "1 Ga at 2.24 Å and 7 K at 3.16 to 3.75 Å"}, "shortest_distances_of_other_pairs_Å": {"Ga–Ga": 3.19}, "lowest_mixture_of_other_formulas": [{"formula": "K5GaS4", "space_group": "Pbca", "share_of_atoms": 0.714, "formation_energy_eV_per_atom": -1.337, "structure_is_by_analogy": true}, {"formula": "KGaS2", "space_group": "C2/c", "share_of_atoms": 0.286, "formation_energy_eV_per_atom": -1.251, "structure_is_from": "the Materials Project"}], "energy_above_that_mixture_meV_per_atom": -20}, "structure": {"cell": {"a": 7.695, "b": 12.374, "c": 10.015, "beta": 127.35}, "sites": [["K", "4e", 0.1224, 0.1234, 0.4752], ["K", "4e", 0.1586, 0.093, 0.8909], ["K", "4e", 0.3625, 0.6864, 0.5746], ["Ga", "4e", 0.4359, 0.0618, 0.3357], ["S", "4e", 0.1535, 0.1786, 0.1894], ["S", "4e", 0.3448, 0.6075, 0.8767], ["S", "4e", 0.3725, 0.5504, 0.2652]], "relaxed_in": "r²SCAN+rVV10", "before_relaxation": {"source": "a calculated one from the Materials Project", "space_group": "P2_1/c", "cell": {"a": 7.755, "b": 12.539, "c": 10.133, "beta": 127.61}, "sites": [["K", "4e", 0.1196, 0.1255, 0.4734], ["K", "4e", 0.1593, 0.0898, 0.8926], ["K", "4e", 0.3634, 0.689, 0.5782], ["Ga", "4e", 0.4359, 0.0601, 0.3364], ["S", "4e", 0.155, 0.1762, 0.1895], ["S", "4e", 0.3447, 0.6068, 0.8787], ["S", "4e", 0.3739, 0.5463, 0.2631]]}}, "notes_on_the_results": {"notes": ["Through its 4 S, Ga shares an edge with 1 Ga. That count leaves out K.", "Another structure of this formula, one from Alexandria in space group P2_1/c too, is level with the crystal, and its volume is about 5% larger.", "No moments survive from a start with parallel spins.", "The band gap is indirect, from a point near k = (0.44, 0.02, −0.7) to Γ. The least direct gap lies at Γ. Here k is in the reciprocal axes of the conventional cell."]}, "run_times": {"relaxation_and_ground_state": ["The learned potential PET-MAD, first guess at the structure, which DFT may not use (28 atoms): 11 s on 4 vCPUs (AMD EPYC).", "r²SCAN+rVV10 single point, 2 runs (28 atoms): 11 s (12 k-points, spin-polarised) and 18 s (63 k-points) on 16 vCPUs (AMD EPYC).", "r²SCAN+rVV10 relaxation (28 atoms, 12 k-points, 6 steps): 16 s on 16 vCPUs (AMD EPYC).", "r²SCAN+rVV10 single point with band energies, 3 runs (28 atoms, 12 k-points): from 13 s (bands at 22 k-points) to 30 s (bands at 63 k-points) on 16 vCPUs (AMD EPYC), summing to 61 s.", "Together these used 29 vCPU-minutes."]}}